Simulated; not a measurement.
{"formula": "CuFeCr4S8", "space_group": "F-43m", "property": "magnetocrystalline anisotropy and orbital moments", "method": {"name": "r²SCAN with spin–orbit coupling, by second variation with a local stand-in for r²SCAN's exchange–correlation kernel in the spins' response", "program": "dft", "known_error": "We haven't tested its orbital moments against measurements."}, "notes": ["The crystal and its order are cubic, so to second order in the coupling no direction is favoured. The fourth-order constant that is left isn't calculated.", "Orbital moments are means over a site's atoms, within atomic spheres, in second variation, and positive where parallel to the atom's spin.", "The finest k-mesh has 64 points, with 138 empty bands and a smearing of 0.05 eV.", "An element's sites are numbered as they come in the structure.", "The remaining notes are on the crystal's structure and ground state.", "r²SCAN's large moments can open a gap in a chalcogenide or pnictide of Fe, Co or Ni that is really a metal, as FeSe is, though a real gap may also be over twice as wide.", "r²SCAN can choose the wrong magnetic order, or give one to a crystal that really has none."], "values": {"anisotropy_constant_MJ_per_m3": null, "spin_magnetisation_T": 0.34, "orbital_moments_μB": {"spins along a": {"Cu": 0.01, "Fe": 0.044, "Cr": -0.019}}}, "measured": ["Measured on Fe0.5Cu0.5Cr2S4 (alloy, cation-ordered spinel, F-43m): saturation moment per atom 0.247 μB (298 K, room temperature, not low-temperature saturation, vibrating sample magnetometer).", "Measured on Fe0.5Cu0.5Cr2S4 (alloy, F-43m): saturation moment per atom 0.4571 μB (4 K, SQUID magnetometry)."], "structure": {"cell": {"a": 9.907}, "sites": [["Cu", "4a", 0, 0, 0], ["Fe", "4c", 0.25, 0.25, 0.25], ["Cr", "16e", 0.6272, 0.6272, 0.6272], ["S", "16e", 0.3826, 0.3826, 0.3826], ["S", "16e", 0.8669, 0.8669, 0.8669]], "relaxed_in": "r²SCAN", "starting_structure": "a measured one from the Crystallography Open Database"}, "ground_state": {"method": "r²SCAN", "program": "dft", "energy_above_hull_meV_per_atom": 0, "magnetic_order": "ferrimagnetic"}, "notes_on_the_results": {"notes": ["In the calculated order, spins are parallel out to 3.56 Å, and opposed in all of the Cr–Fe pairs at 4.11 Å. The real crystal's pattern can be another.", "Spin–orbit coupling is added to the collinear state by second variation. In r²SCAN the spin moments within atomic spheres are Cu −0.11, Fe −3.47, Cr 2.70, S1 −0.14, S2 −0.11 μB. Without spin–orbit coupling, and on a rough k-mesh, the gap is about 0.3 eV."]}, "run_times": {"this_property": ["r²SCAN single point with force-theorem magnetic anisotropy (14 atoms, 4×4×4 k-mesh, spin-polarised): 44 s on 4 vCPUs (AMD EPYC)."]}}